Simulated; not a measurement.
{"formula": "MgBe2Te3", "space_group": "Cc", "property": "band gap under pressure", "method": {"name": "r²SCAN+rVV10, from cells of slightly less and more volume with the shape and atoms relaxed, at 0 K", "program": "dft", "known_error": "In our tests of r²SCAN on nine mostly stiff crystals without moments, the gap's dE/d ln V was on average 1.0 eV from the measured one and its dE/dP 7 meV per GPa, though a soft crystal's error per GPa can be many times that."}, "notes": ["The slopes leave out spin–orbit coupling, which can change them.", "The remaining notes are on the crystal's structure and ground state.", "The gap in r²SCAN+rVV10 is typically 20 to 30% too narrow, by our tests.", "With spin–orbit coupling a gap in r²SCAN+rVV10 is usually too narrow, so it needn't be nearer the real one than the gap without."], "values": {"gap_slope_with_pressure_meV_per_GPa": -46.4, "gap_slope_with_log_volume_eV": 2.4, "least_direct_gap_slope_with_log_volume_eV": 1.98, "hydrostatic_bulk_modulus_GPa": 51.7}, "structure": {"cell": {"a": 7.219, "b": 12.614, "c": 7.152, "beta": 108.58}, "sites": [["Mg", "4a", 0, 0.0862, 0], ["Be", "4a", 0.0011, 0.4165, 0.9937], ["Be", "4a", 0.497, 0.2427, 0.9929], ["Te", "4a", 0.3554, 0.3986, 0.0976], ["Te", "4a", 0.3602, 0.233, 0.6262], ["Te", "4a", 0.4034, 0.08, 0.1295]], "relaxed_in": "r²SCAN+rVV10", "starting_structure": "a calculated one from the Alexandria database"}, "ground_state": {"method": "r²SCAN+rVV10", "program": "dft", "energy_above_hull_meV_per_atom": 45, "band_gap_eV": 2.38, "band_gap_with_spin_orbit_eV": 2.12, "magnetic_order": "none"}, "notes_on_the_results": {"notes": ["With 2% less and more volume (steps of 0.02 in ln V), and the shape and atoms relaxed, the pressure changes by +1.07 and −0.99 GPa, which is a bulk modulus of 51.7 GPa. Each 1% of volume changes a by 0.33%, b by 0.31% and c by 0.37%, and the angles too.", "The r²SCAN+rVV10 gap changes by −49 meV when squeezed and by +47 meV when stretched, so dE/d ln V is 2.40 eV and dE/dP is −46.4 meV per GPa.", "The least direct gap changes by −40 meV when squeezed and by +39 meV when stretched, so its dE/d ln V is 1.98 eV and its dE/dP is −38.3 meV per GPa."]}, "run_times": {"this_property": ["r²SCAN+rVV10 relaxation in a fixed cell, 7 runs (12 atoms, 135 k-points): from 13 s (1 step) to 26 s (3 steps) on 16 vCPUs (AMD EPYC), summing to 2.3 min.", "r²SCAN+rVV10 single point with band energies, 3 runs (12 atoms, 36 k-points, bands at 25 k-points): 20 to 21 s each on 4 vCPUs (AMD EPYC), summing to 62 s.", "Together these used 41 vCPU-minutes."]}}